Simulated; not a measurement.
{"formula": "Fe7Zn", "space_group": "I4/mmm", "property": "Bader charges", "method": {"name": "r²SCAN, with Bader's analysis of the density", "program": "our DFT code", "known_error": "In our tests on over 100 crystals, our DFT code's and VASP's mean charges of an element differed by 0.01 e in the median, and by about 0.3 e at most, in perchlorates, where our DFT code's match a calculation with all the electrons."}, "notes": ["Sites are numbered by element in the order of the structure's list, and are given only where an element's atoms differ by 0.05 e or more.", "A Bader charge is not an oxidation state: in a salt it's usually smaller, and in an alloy it also counts how the atoms share the space.", "Our own script averages the atoms' charges, and gives any maximum of the density on a bond between two like atoms of a non-metal or metalloid to those atoms.", "Electrons between the atoms, as in an electride, count as an atom's unless the density has a maximum there.", "The remaining notes are on the crystal's structure and ground state.", "r²SCAN puts the magnetic metals Cr, Fe and Co too low in energy beside many of their compounds, so one that has been made can seem unstable, most of all where that element is among its competing phases.", "r²SCAN can give a metal moments that are too large, or that the real one lacks, and can choose the wrong order."], "structure": {"cell": {"a": 4.057, "c": 11.558}, "sites": [["Fe", "2a", 0, 0, 0], ["Fe", "4e", 0, 0, 0.2491], ["Fe", "8g", 0, 0.5, 0.1269], ["Zn", "2b", 0, 0, 0.5]], "relaxed_in": "r²SCAN", "starting_structure": "a calculated one from the Alexandria database"}, "values": {"mean_charges_e": {"Fe": 0.01, "Zn": -0.1}, "charges_of_unlike_sites_e": {"Fe1": -0.05, "Fe2": 0.0, "Fe3": 0.04}, "mean_basin_volumes_Å3": {"Fe": 11.9, "Zn": 12.1}}, "ground_state": {"method": "r²SCAN", "program": "our DFT code", "energy_above_hull_meV_per_atom": 18, "magnetic_order": "ferromagnetic"}, "run_times": {"this_property": ["Our DFT code, r²SCAN single point with Bader charges (8 atoms, 864 k-points, spin-polarised): 2.0 min on 4 vCPUs (AMD EPYC)."]}}